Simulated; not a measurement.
{"formula": "Mg3CdTe4", "space_group": "P-43m", "property": "vacancy", "of": {"defect": "Te vacancy", "charge": 0}, "method": {"name": "r²SCAN+rVV10 supercell, relaxed in a fixed cell", "program": "dft", "known_error": "In 25 pure metals the vacancy's energy was 0.3 eV from the measured one on average and up to 1.1 eV off, and five vacancies other than O's in compounds with a gap were 0.2 to 1.1 eV too low; no alloy or metallic compound was checked, and of magnetic compounds only two oxides, whose O vacancies were 0.3 and 0.9 eV too high."}, "notes": ["It is in a supercell of 64 atoms that repeats every 12.9 Å.", "In the compound the chemical potential of Te is at most its element's, and wherever it is lower, the vacancy costs less by as much.", "Only the neutral defect was calculated, though in a crystal with a gap a charged one may cost less.", "The values leave out spin–orbit coupling.", "The remaining notes are on the crystal's structure and ground state.", "The gap in r²SCAN+rVV10 is typically 20 to 30% too narrow, by our tests.", "With spin–orbit coupling a gap in r²SCAN+rVV10 is usually too narrow, so it needn't be nearer the real one than the gap without."], "values": {"formation_energy_with_its_atom_put_in_its_element_eV": 3.5, "the_same_with_no_atom_moved_eV": 4.31, "element_as": "trigonal Te (space group P3_121)", "change_of_net_moment_muB": 0.0}, "structure": {"cell": {"a": 6.458}, "sites": [["Mg", "3c", 0, 0.5, 0.5], ["Cd", "1a", 0, 0, 0], ["Te", "4e", 0.253, 0.253, 0.253]], "relaxed_in": "r²SCAN+rVV10", "starting_structure": "an ordered model of a disordered alloy, made by putting other elements into a structure from the Materials Project or the Crystallography Open Database and relaxing it with the learned potential PET-OMat"}, "ground_state": {"method": "r²SCAN+rVV10", "program": "dft", "energy_above_hull_meV_per_atom": 2, "magnetic_order": "none"}, "notes_on_the_results": {"notes": ["Relaxing moves the nearest atoms: 3 Mg by 0.15 Å inwards on average; 1 Cd by 1.16 Å inwards. The distances that shorten by 0.4 Å or more, to under 3.6 Å, are 3 Cd–Mg from 4.57 to 3.50 Å.", "The crystal's gap in r²SCAN+rVV10 is 2.41 eV, and the vacancy leaves no level deep in it, and no free electrons or holes. Its filled levels lie in the valence band or near it, so any electrons that it frees lie that low, which doesn't rule out a deep donor.", "A learned potential (PET-OMat) gave DFT its first guess, and found no other low minimum by pushing the atoms around this vacancy. From the undistorted crystal, DFT reached the same energy."]}, "run_times": {"this_property": ["The learned potential PET-OMat, relaxations of a supercell with a vacancy (63 atoms, 1 defect position): 27 s on 16 vCPUs (AMD EPYC).", "r²SCAN+rVV10 relaxation in a fixed cell, 3 runs (4 k-points): from 28 s (63 atoms, 5 steps) to 48 s (63 atoms, 9 steps) on 16 vCPUs (AMD EPYC), summing to 1.8 min.", "r²SCAN+rVV10 single point, 6 runs (63 atoms): from 15 s (4 k-points) to 68 s (3×3×3 k-mesh) on 16 vCPUs (AMD EPYC), summing to 3.5 min.", "r²SCAN+rVV10 single point, 2 runs (8 atoms): 7 s (32 k-points) and 11 s (6×6×6 k-mesh) on 4 vCPUs (AMD EPYC).", "Together these used 92 vCPU-minutes.", "Its runs, timed or not, include those on the perfect crystal, but not any shared ones behind its element's energy."]}}